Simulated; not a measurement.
{"formula": "MnSbTe4", "space_group": "C2/m", "property": "orbital make-up of the electronic states", "method": {"name": "r²SCAN+rVV10, with Löwdin's projections of the states", "program": "our DFT code", "known_error": "In our tests on 61 crystals, our DFT code and VASP agreed within 0.05 eV on a centre and 1 point on a share nine times in ten, but another choice of orbitals often changes a share by 10 to 60% of itself, and typically moves a centre by 0.1 eV, or by 0.3 for an early metal's d and 0.7 for a metal's p."}, "notes": ["Our DFT code projects the states on free atoms' orbitals, made orthogonal by Löwdin's method, and our own script averages over energy, so counts and shares are approximate.", "A shell's centre is the mean energy of the middle 80% of its filled states, over all its element's atoms, and its marks are the means around their 10% and 90% points. Its count includes its share of the bonds, so a formally empty shell has one too.", "Energies are from the Fermi level, and states are counted down to −12 eV, or −17 for Sb 5s, Sb 5p, Te 5s and Te 5p. A shell may have gaps between its marks, so its centre is a mean and needn't be a level. Weight in a distant band can pull a mark far out, and the centre too.", "Densities of states are of both spins, and are converged to about 5%, except beside narrow peaks and in dips. Those at the Fermi level are averaged over about 0.1 eV, so beside a steep edge they take in its tail.", "The rest of the states lies in shells that aren't named, such as most elements' outer s, or in no orbital, as between the atoms. Most metals' empty p shells aren't projected on, so their neighbours' counts and shares take in part of that weight.", "These states are calculated without spin–orbit coupling, which would split Sb 5p and Te 5p.", "The remaining notes are on the crystal's structure and ground state.", "r²SCAN+rVV10 can give a metal moments that are too large, or that the real one lacks, and can choose the wrong order."], "structure": {"cell": {"a": 13.778, "b": 4.046, "c": 7.244, "beta": 120.49}, "sites": [["Mn", "2a", 0, 0, 0], ["Sb", "2d", 0, 0.5, 0.5], ["Te", "4i", 0.1412, 0, 0.8335], ["Te", "4i", 0.3699, 0, 0.7279]], "relaxed_in": "r²SCAN+rVV10", "starting_structure": "a calculated one from the Alexandria database"}, "values": {"filled_shells": {"Mn 3d": {"electrons_per_atom": 5.5, "centre_eV": -3.31, "lower_mark_eV": -4.3, "upper_mark_eV": -1.5}, "Sb 5s": {"electrons_per_atom": 1.8, "centre_eV": -9.29, "lower_mark_eV": -12.8, "upper_mark_eV": -3.1}, "Sb 5p": {"electrons_per_atom": 2.9, "centre_eV": null, "lower_mark_eV": null, "upper_mark_eV": -1.5}, "Te 5s": {"electrons_per_atom": 1.9, "centre_eV": -11.17, "lower_mark_eV": -12.6, "upper_mark_eV": -7.0}, "Te 5p": {"electrons_per_atom": 4.3, "centre_eV": -2.76, "lower_mark_eV": -5.4, "upper_mark_eV": -0.6}}, "states_at_the_fermi_level_per_eV_per_atom": 0.49, "mean_states_per_eV_per_atom_in_ranges_from_the_fermi_level": {"−1.5 to 0 eV": 0.63, "−0.3 to 0 eV": 0.51, "0 to 0.3 eV": 0.49, "0 to 1.5 eV": 0.45}, "shares_at_the_fermi_level_percent": {"Te 5p": 74, "Mn 3d": 11, "Sb 5s": 6, "Sb 5p": 4, "Te 5s": 2, "the rest": 3}, "states_at_the_fermi_level_per_eV_per_atom_of_its_element": {"Mn 3d": 0.32, "Sb 5s": 0.16, "Sb 5p": 0.11, "Te 5s": 0.014, "Te 5p": 0.54}}, "ground_state": {"method": "r²SCAN+rVV10", "program": "our DFT code", "energy_above_hull_meV_per_atom": 59, "magnetic_order": "ferromagnetic"}, "notes_on_the_results": {"notes": ["Part of Sb 5p lies far down, among the s bands, which pull its lower mark down to −10.4 eV, and can pull its centre too, which comes out at −4.21 eV, so neither is given as a value.", "Within 1.5 eV of the Fermi level the density of states, per eV and atom and averaged over about 0.1 eV, is highest (0.82) at the lower end of that range. Within 1.5 eV of the Fermi level it is lowest (0.33) at +0.55 eV."]}, "run_times": {"this_property": ["Our DFT code, r²SCAN+rVV10 single point with density of states (6 atoms, 486 k-points, 3,179-point k-mesh for the density of states, spin-polarised): 96 s on 16 vCPUs (AMD EPYC)."]}}